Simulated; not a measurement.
{"material": "amorphous In₈₀Zr₁₂Hf₈ oxide", "nominal_atomic_percent": {"Hf": 3.08, "In": 30.77, "O": 61.54, "Zr": 4.62}, "how_its_cells_were_made": "The learned potential PET-MAD-S 1.6 cooled 6 melts of about 98 atoms (starting temperature 3100 to 3600 K) at 72 to 210 K/ps, with its pressure corrected to DFT's, to 45% of their starting temperature, and then to 300 K in a few ps. VASP, in r²SCAN+rVV10 without spin, then relaxed each glass's atoms and volume at 0 K. Springs kept the hot anions from pairing. So fast a quench leaves more disorder than a real glass has, and the composition may really crystallise or unmix.", "cell": "Number 6 of 6. One cell's values scatter about the glass's.", "atoms_in_the_cell": {"Hf": 3, "In": 30, "O": 59, "Zr": 4}, "structure": {"method": "A learned potential's quench, last relaxed in r²SCAN+rVV10 by our DFT code.", "cubic_cell_side_angstrom": 10.825, "positions_angstrom": {"Hf": [[10.24, 0.17, 3.44], [1.87, 1.22, 5.25], [4.71, 2.14, 6.27]], "In": [[4.73, 9.96, 4.71], [9.8, 3.43, 2.75], [8.03, 3.61, 10.21], [6.89, 1.2, 3.16], [8.5, 0.43, 0.56], [4.13, 4.89, 8.12], [9.95, 6.39, 4.89], [7.7, 0.36, 6.4], [2.46, 2.14, 2.16], [2.62, 9.73, 2.18], [6.13, 1.12, 9.49], [4.7, 4.24, 0.62], [8.0, 6.19, 1.24], [5.82, 9.65, 0.91], [1.02, 10.6, 10.13], [2.94, 1.82, 9.56], [1.32, 6.82, 7.99], [6.45, 7.4, 6.29], [7.99, 3.85, 5.56], [5.46, 4.2, 3.71], [1.23, 4.25, 5.93], [3.05, 7.12, 5.32], [2.07, 5.41, 2.77], [3.33, 9.62, 7.79], [6.09, 6.92, 9.52], [8.76, 9.01, 9.28], [5.0, 7.1, 2.55], [10.07, 2.03, 8.1], [0.62, 4.01, 10.57], [9.03, 6.01, 8.17]], "O": [[0.97, 3.8, 1.9], [3.59, 8.43, 3.66], [1.32, 10.33, 8.1], [8.57, 2.27, 6.7], [8.9, 9.66, 2.25], [3.99, 5.71, 4.02], [4.16, 0.16, 9.34], [3.07, 0.43, 3.59], [2.97, 7.9, 8.94], [0.61, 9.6, 2.71], [2.81, 3.36, 0.05], [0.75, 1.92, 9.65], [7.48, 7.8, 8.21], [5.8, 3.76, 5.74], [9.37, 1.51, 2.1], [4.29, 3.1, 2.39], [0.27, 10.77, 5.31], [6.53, 7.25, 4.08], [6.16, 9.78, 3.01], [9.94, 4.25, 4.61], [3.83, 2.88, 7.99], [2.33, 0.58, 0.79], [6.4, 7.6, 0.77], [8.14, 5.88, 6.16], [10.73, 5.64, 6.89], [6.18, 5.22, 1.95], [5.66, 1.07, 4.8], [10.25, 7.88, 8.21], [6.49, 0.9, 1.14], [1.44, 5.77, 9.81], [8.39, 1.65, 9.67], [4.44, 8.48, 6.31], [9.14, 7.08, 2.91], [1.38, 8.79, 0.25], [6.06, 1.13, 7.44], [1.03, 6.78, 1.58], [5.64, 6.07, 7.6], [9.29, 10.54, 7.7], [8.41, 0.19, 4.38], [0.81, 2.36, 6.66], [1.6, 8.26, 6.38], [9.53, 8.45, 5.24], [7.48, 3.2, 3.58], [1.25, 5.96, 4.55], [9.19, 7.52, 0.04], [9.16, 4.37, 1.01], [7.04, 10.05, 10.05], [2.67, 5.57, 6.86], [7.66, 5.58, 9.79], [5.94, 3.12, 10.12], [9.97, 10.03, 10.69], [3.44, 0.36, 6.27], [4.37, 5.8, 9.98], [3.99, 8.66, 0.99], [0.75, 1.75, 3.54], [2.98, 2.92, 5.2], [9.85, 4.04, 9.06], [6.88, 9.38, 5.65], [3.53, 5.95, 1.44]], "Zr": [[7.89, 8.77, 3.86], [10.45, 8.25, 1.39], [2.61, 7.14, 0.01], [10.75, 9.36, 6.72]]}}, "density": {"method": "The volume that VASP's r²SCAN+rVV10 gave after the learned potential's quench.", "known_error": "It was 4% from the measured density (root mean square) in 45 oxide glasses and dense films.", "g_per_cm3": 6.92}, "thermal_conductivity": {"method": "Calculated by the harmonic theory of Allen and Feldman, in r²SCAN+rVV10 without spin, by our plane-wave PAW DFT code. That relaxed the cell's atoms again at its volume, to 0.003 eV/Å, and found its force constants by perturbation theory, at 500 eV and Γ. They were interpolated to 4×4×4 wavevectors, with the long-ranged forces of the Born charges. A mode's diffusivity sums its couplings to the others by the heat flux, and we gave that sum's delta function a Gaussian's standard deviation of 1 meV, which is four spacings of the lower half of the modes. The modes have Bose–Einstein statistics, and the structure is frozen at every temperature. Anharmonicity, the long free paths of sound waves, any electrons' heat and a film's interfaces are left out.", "known_error": "It usually reads low, and it failed its check on films. For about 55 bulk oxide glasses at room temperature, it gave a median 0.8 of the measured value, and 0.65 to 1.1 for eight in ten. About a quarter of those were measured as diffusivities, which we multiplied by our own heat capacities. For 19 oxide and nitride films the median was 0.8 too, but that range was 0.5 to 1.6, and it predicted the changes between one laboratory's films no better than assuming none. In–Zn and In–Ga–Zn oxides read 0.45 to 0.75, and no oxide of Hf or Zr could be checked. Other temperatures are nearly unchecked, and the cold values can be much lower still, as Si₃N₄'s was at 100 K.", "at_300_k_w_per_m_k": 0.825, "along_x_y_and_z_at_300_k_w_per_m_k": [0.849, 0.813, 0.812], "by_temperature_w_per_m_k": {"100 K": 0.451, "150 K": 0.603, "200 K": 0.707, "250 K": 0.777, "300 K": 0.825, "400 K": 0.881, "500 K": 0.911, "600 K": 0.929}}, "dielectric_response": {"method": "Perturbation theory in r²SCAN+rVV10 by our DFT code, on a shifted 2×2×2 mesh, with the ions' part from the harmonic modes at Γ. One soft mode can dominate that part in a cell.", "known_error": "These weren't themselves checked against measurements. In 356 oxide cells both constants were a median 2% above those of a method in VASP, whose static constant erred by about 25% against measured oxides. That one was 1.6 to 1.8 times too high for five of nine films with much La or Zr, and only 0.4 to 0.6 of the four highest measured constants, those of Nb₂O₅, SrTa₂O₆, LaLuO₃ and a bismuth borate.", "electronic_dielectric_constant": 4.48, "static_dielectric_constant": 19.1, "mean_born_charges_e": {"Hf": 4.9, "In": 3.31, "O": -2.27, "Zr": 5.03}}, "notes_on_the_results": {"remarks": ["1 of the 6 melts showed Bragg peaks at first, and ended amorphous only when cooled again, faster."]}, "run_times": ["r²SCAN+rVV10 relaxation, perturbation theory with a field and Allen–Feldman sums in our DFT code (96 atoms): 665 s on 16 vCPUs (AMD EPYC)."]}